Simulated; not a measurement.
{"formula": "WMo3", "space_group": "Immm", "property": "surface energy and work function", "of": {"face": "(0 0 1)", "terminations": ["2 Mo, with WMo at 2.23 Å beneath it as cut", "WMo, with 2 Mo at 2.23 Å beneath it as cut"]}, "method": {"name": "r²SCAN on a slab", "program": "dft", "known_error": "In our r²SCAN tests, work functions were 0.2 eV too low on average and up to 0.7 (37 faces of 16 crystals), and five elements' mean surface energies within 21% of measurement; compounds' are untested."}, "notes": ["The surface stress is rough: in our test on one face of a metal, it went from 0.8 to 1.9 N/m with the mesh and the thickness.", "The cut breaks 28.4 Mo–Mo (2.73 to 3.16 Å) and 28.4 W–Mo (2.73 to 3.16 Å) bonds per nm², for the two new faces together.", "The slab's two sides differ, so its energy and stress are their means, and any pair of numbers is in the order of the terminations.", "The slab is bare and stoichiometric. A learned potential (PET-OMat) chose its cut and starting positions, from which r²SCAN relaxed it, with its middle held. A reconstruction may have been missed, and no other thickness was tried.", "The values leave out spin–orbit coupling."], "structure": {"cell": {"a": 3.155, "b": 4.463, "c": 8.927}, "sites": [["W", "2a", 0, 0, 0], ["Mo", "2c", 0.5, 0.5, 0], ["Mo", "4j", 0.5, 0, 0.25]], "relaxed_in": "r²SCAN", "starting_structure": "a calculated one from the Alexandria database", "slab": {"atoms": 12, "thickness_A": 13.4, "surface_cell": {"a": 3.16, "b": 4.46, "gamma": 90.0}}}, "values": {"mean_surface_energy_J_per_m2": 3.14, "work_function_eV": [4.56, 4.72], "mean_tensile_surface_stress_averaged_over_directions_N_per_m": 3.3, "outer_atoms_move_out_from_slab_middle_A": [{"Mo": -0.1}, {"W": -0.11, "Mo": -0.07}]}, "ground_state": {"method": "r²SCAN", "program": "dft", "energy_above_hull_meV_per_atom": 2, "magnetic_order": "none"}, "run_times": {"this_property": ["The learned potential PET-OMat, first guess at the structure, which DFT may not use (4 atoms): 11 s on 4 vCPUs (AMD EPYC).", "The learned potential PET-OMat, screening and relaxations of candidate slabs, 4 runs (at most 112 atoms): from 24 s (1 face) to 98 s (13 faces) on 16 vCPUs (AMD EPYC), summing to 3.0 min.", "r²SCAN relaxation in a fixed cell, 5 runs (cell with vacuum): from 17 s (12 atoms, 108 k-points, 5 steps) to 70 s (32 atoms, 42 k-points, 6 steps) on 16 vCPUs (AMD EPYC), summing to 3.6 min.", "r²SCAN single point, 6 runs: from 23 s (12 atoms, 234 k-points, cell with vacuum) to 60 s (32 atoms, 99 k-points, cell with vacuum) on 16 vCPUs (AMD EPYC), summing to 3.8 min.", "r²SCAN single point, 3 runs (4 atoms): from 42 s (3,718 k-points) to 65 s (3,510 k-points) on 4 vCPUs, summing to 2.8 min.", "Together these used 3.0 vCPU-hours.", "These runs were for 5 cuts of its faces together."]}}